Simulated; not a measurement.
{"formula": "Cs2SiSeS2", "space_group": "C2/m", "property": "refractive index and optical absorption", "method": {"name": "r²SCAN+rVV10 by independent particles, moved to HSE06's gap, without excitons, local fields, phonons or spin–orbit coupling", "program": "dft", "known_error": "In our tests on 54 crystals with direct gaps over 1.2 eV, it missed the refractive index measured below the gap by 3% on average, while Abbe numbers were about a quarter too high, and absorption near the edge was often only half the measured."}, "notes": ["The onsets share the error of HSE06's gap. In our tests on 150 semiconductors to which it gave 1 to 4 eV, HSE06 missed the measured gap by 0.3 eV on average, and was up to about 1 eV too narrow in ionic ones.", "Coordinates of k are in the reciprocal axes of the conventional cell.", "The remaining notes are on the crystal's structure and ground state.", "The gap in r²SCAN+rVV10 is typically 20 to 30% too narrow, by our tests."], "structure": {"cell": {"a": 13.746, "b": 7.205, "c": 9.963, "beta": 125.11}, "sites": [["Cs", "4i", 0.0735, 0, 0.3559], ["Cs", "4i", 0.2878, 0, 0.1767], ["Si", "4i", 0.3888, 0, 0.8275], ["Se", "4i", 0.3943, 0, 0.6092], ["S", "4g", 0, 0.2756, 0], ["S", "4i", 0.2207, 0, 0.7797]], "relaxed_in": "r²SCAN+rVV10", "starting_structure": "a calculated one, made by putting other elements into a structure from the Materials Project or the Crystallography Open Database and relaxing it with the learned potential PET-OMat"}, "values": {"refractive_index_at_long_wavelengths": 1.95, "electronic_permittivity": 3.78, "refractive_index_at_589_nm": 2.0, "refractive_index_at_589_nm_by_polarisation": {"along b": 1.92, "nearly perpendicular to the bc plane": 2.03, "at 6° from c": 2.06}, "birefringence_at_long_wavelengths": 0.119, "birefringence_at_589_nm": 0.144, "abbe_number": 22, "onset_of_direct_absorption_at_1_per_μm_eV": 4.08, "onset_above_band_gap_eV": 0.36, "onset_of_direct_absorption_at_10_per_μm_eV": 4.44, "direct_absorption_at_589_nm_per_μm": 0, "efficiency_of_an_ideal_solar_cell_0.5_μm_thick_by_direct_absorption_percent": 0.0}, "ground_state": {"method": "r²SCAN+rVV10", "program": "dft", "energy_above_hull_meV_per_atom": 0, "magnetic_order": "none"}, "notes_on_the_results": {"notes": ["Every transition is moved up by 0.65 eV, which makes the least direct gap 3.83 eV, as in HSE06. The band gap in HSE06 is 3.72 eV, and without phonons nothing is absorbed between the two.", "The transition across r²SCAN+rVV10's least direct gap, at the zone-boundary point k = (1, 0, −0.5), is forbidden or nearly so: its Kane energy 2|p|²/m is under 0.01 eV. The first transition at that point whose mean Kane energy is 1 eV or more lies 1.10 eV higher.", "Some polarisation reaches 1 per μm at 4.04 eV, and at 4.29 eV all of them do, a spread of 0.26 eV. The first polarisation lies nearly perpendicular to the ab plane and the last along b, 90° apart.", "Up to 11 eV, the mean ε₂, smoothed by 0.1 eV, has a peak of 7.4 at 8.1 eV."]}, "run_times": {"this_property": ["HSE06 single point with band energies (12 atoms, 16 k-points, bands at 3 k-points): 15 s on 16 vCPUs (AMD EPYC).", "r²SCAN+rVV10 single point with independent-particle optics (12 atoms, 45 k-points, 120 bands, k·p interpolation between the k-points): 97 s on 4 vCPUs (Intel Xeon).", "r²SCAN+rVV10 single point with independent-particle optics (12 atoms, 45 k-points, 1 k-point for the optics, 29 empty bands): 35 s on 4 vCPUs (AMD EPYC).", "Together these used 13 vCPU-minutes."]}}